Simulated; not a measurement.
{"formula": "KAgSeO4", "space_group": "P31c", "property": "band gap", "method": {"name": "HSE06, without phonons or spin–orbit coupling, but for the values that name the coupling", "program": "dft", "known_error": "In our tests on 80 compounds of Cu or Ag, HSE06 missed the measured gap by 0.35 eV on average, and was usually too narrow."}, "structure": {"cell": {"a": 5.588, "c": 9.196}, "sites": [["K", "2a", 0, 0, 0], ["Ag", "2b", "1/3", "2/3", 0.2309], ["Se", "2b", "1/3", "2/3", 0.7951], ["O", "2b", "1/3", "2/3", 0.9734], ["O", "6c", 0.0923, 0.3593, 0.7362]], "relaxed_in": "r²SCAN", "starting_structure": "a calculated one, made by putting other elements into a structure from the Materials Project or the Crystallography Open Database and relaxing it with the learned potential PET-OMat"}, "values": {"band_gap_eV": 3.74, "gap_type": "indirect", "valence_top_at": "M", "conduction_bottom_at": "Γ", "least_direct_gap_eV": 4.13, "least_direct_gap_at": "Γ", "band_gap_with_spin_orbit_eV": 3.7}, "ground_state": {"method": "r²SCAN", "program": "dft", "energy_above_hull_meV_per_atom": 32, "band_gap_eV": 2.43, "magnetic_order": "none"}, "notes_on_the_results": {"notes": ["The gap with spin–orbit coupling is HSE06's, less the 0.04 eV that the coupling takes from the gap in r²SCAN on this structure."]}, "run_times": {"this_property": ["HSE06 single point with band energies (14 atoms, 48 k-points, bands at 2 k-points): 69 s on 16 vCPUs (Intel Xeon).", "r²SCAN+SOC single point with band energies (14 atoms, 48 k-points, with a search for the band edges over many further k-points): 56 s on 16 vCPUs (Intel Xeon).", "Together these used 33 vCPU-minutes.", "Of these, the runs added for a study of the band edges with spin–orbit coupling (methods run: r²SCAN+SOC) used 15 vCPU-minutes.", "A calculation may also rest on runs that weren't added for it."]}}